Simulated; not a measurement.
{"formula": "K5Ti2F12", "space_group": "P1", "property": "band gap", "method": {"name": "HSE06, without phonons or spin–orbit coupling", "program": "dft", "known_error": "In our tests on 44 magnetic insulators of 3d metals, HSE06 missed the measured gap, mostly an edge of absorption, by 0.7 eV on average, and was usually too wide."}, "notes": ["HSE06 can hold up moments and open a false gap in a compound that is really a metal, as many with one d electron or a mixed valence are.", "Coordinates of k are in the reciprocal axes of the conventional cell.", "The remaining notes are on the crystal's structure and ground state.", "r²SCAN+U can choose the wrong magnetic order, or give one to a crystal that really has none.", "A U can give moments to a compound with one d electron that really has none, as it does the metal SrVO₃, and VO₂, whose ions really pair."], "caution": "The crystal's structure or ground state is in some doubt; see the notes after the results.", "values": {"band_gap_eV": 1.27, "gap_type": "direct", "valence_top_at": "zone-boundary point k = (0, 0.5, −0.5)", "conduction_bottom_at": "zone-boundary point k = (0, 0.5, −0.5)", "least_direct_gap_eV": 1.27, "sizes_of_the_largest_moments_within_atomic_spheres_μB": {"Ti": 0.71}}, "structure": {"cell": {"a": 5.948, "b": 6.892, "c": 8.619, "alpha": 93.61, "beta": 89.11, "gamma": 106.21}, "sites": [["K", "1a", 0, 0, 0], ["K", "1a", 0.0916, 0.2014, 0.4505], ["K", "1a", 0.2488, 0.5769, 0.1615], ["K", "1a", 0.5457, 0.1891, 0.7278], ["K", "1a", 0.7165, 0.7059, 0.439], ["Ti", "1a", 0.1819, 0.6513, 0.6935], ["Ti", "1a", 0.5529, 0.1123, 0.2286], ["F", "1a", 0.1078, 0.6732, 0.9032], ["F", "1a", 0.1088, 0.8989, 0.667], ["F", "1a", 0.2163, 0.9482, 0.2542], ["F", "1a", 0.237, 0.6184, 0.4797], ["F", "1a", 0.2425, 0.4014, 0.7234], ["F", "1a", 0.4662, 0.1543, 0.0191], ["F", "1a", 0.4765, 0.3648, 0.3032], ["F", "1a", 0.4956, 0.79, 0.7238], ["F", "1a", 0.6406, 0.8581, 0.1738], ["F", "1a", 0.6356, 0.0716, 0.4437], ["F", "1a", 0.8691, 0.5051, 0.6472], ["F", "1a", 0.8902, 0.267, 0.1975]], "relaxed_in": "r²SCAN+U (U = 1.4 eV on Ti)", "starting_structure": "a calculated one from the Alexandria database"}, "ground_state": {"method": "r²SCAN+U", "program": "dft", "energy_above_hull_meV_per_atom": 38, "band_gap_eV": 0.2, "magnetic_order": "ferromagnetic", "kind_of_order_is_decided_in_this_method": false}, "notes_on_the_results": {"notes": ["Both edges belong to the majority spin.", "The conduction bands are as low at Γ, to within 0.01 eV.", "The remaining notes are on the crystal's structure and ground state.", "The magnetic order is undecided, since the lowest states are too close to rank with confidence."]}, "run_times": {"this_property": ["HSE06 single point with band energies, 2 runs (19 atoms, 24 k-points, spin-polarised): 57 s (bands at 7 k-points) and 89 s (bands at 4 k-points) on 16 vCPUs."]}}